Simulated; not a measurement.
{"formula": "Cu3GaSe4", "space_group": "I-42m", "property": "orbital make-up of the electronic states", "method": {"name": "r²SCAN, with Löwdin's projections of the states", "program": "our DFT code", "known_error": "In our tests on 61 crystals, our DFT code and VASP agreed within 0.05 eV on a centre and 1 point on a share nine times in ten, but another choice of orbitals often changes a share by 10 to 60% of itself, and typically moves a centre by 0.1 eV, or by 0.3 for an early metal's d and 0.7 for a metal's p."}, "notes": ["Our DFT code projects the states on free atoms' orbitals, made orthogonal by Löwdin's method, and our own script averages over energy, so counts and shares are approximate.", "A shell's centre is the mean energy of the middle 80% of its filled states, over all its element's atoms, and its marks are the means around their 10% and 90% points. Its count includes its share of the bonds, so a formally empty shell has one too.", "Energies are from the Fermi level, and states are counted down to −12 eV, or −17 for Ga 4s, Ga 4p and Se 4p. A shell may have gaps between its marks, so its centre is a mean and needn't be a level. Weight in a distant band can pull a mark far out, and the centre too.", "Densities of states are of both spins, and are converged to about 5%, except beside narrow peaks and in dips. Those at the Fermi level are averaged over about 0.1 eV, so beside a steep edge they take in its tail.", "The rest of the states lies in shells that aren't named, such as most elements' outer s, or in no orbital, as between the atoms. Most metals' empty p shells aren't projected on, so their neighbours' counts and shares take in part of that weight.", "These states are calculated without spin–orbit coupling, which would split Se 4p."], "values": {"filled_shells": {"Cu 3d": {"electrons_per_atom": 9.6, "centre_eV": -2.34, "lower_mark_eV": -3.8, "upper_mark_eV": -1.0}, "Ga 4s": {"electrons_per_atom": 1.1, "centre_eV": -7.49, "lower_mark_eV": -13.9, "upper_mark_eV": -3.5}, "Ga 4p": {"electrons_per_atom": 1.7, "centre_eV": null, "lower_mark_eV": null, "upper_mark_eV": -1.3}, "Se 4p": {"electrons_per_atom": 4.7, "centre_eV": -3.3, "lower_mark_eV": -5.5, "upper_mark_eV": -0.6}}, "states_at_the_fermi_level_per_eV_per_atom": 0.71, "mean_states_per_eV_per_atom_in_ranges_from_the_fermi_level": {"−1.5 to 0 eV": 0.91, "−0.3 to 0 eV": 0.68, "0 to 0.3 eV": 0.54, "0 to 1.5 eV": 0.17}, "shares_at_the_fermi_level_percent": {"Se 4p": 57, "Cu 3d": 37, "Ga 4p": 1, "the rest": 4}, "states_at_the_fermi_level_per_eV_per_atom_of_its_element": {"Cu 3d": 0.7, "Ga 4s": 0.015, "Ga 4p": 0.065, "Se 4p": 0.81}}, "structure": {"cell": {"a": 5.488, "c": 11.137}, "sites": [["Cu", "2a", 0, 0, 0], ["Cu", "4d", 0, 0.5, 0.25], ["Ga", "2b", 0, 0, 0.5], ["Se", "8i", 0.2461, 0.2461, 0.1268]], "relaxed_in": "r²SCAN", "starting_structure": "a calculated one from the Open Quantum Materials Database"}, "ground_state": {"method": "r²SCAN", "program": "our DFT code", "energy_above_hull_meV_per_atom": 0, "magnetic_order": "none"}, "notes_on_the_results": {"notes": ["Part of Ga 4p lies far down, among the s bands, which pull its lower mark down to −13.4 eV, and can pull its centre too, which comes out at −6.06 eV, so neither is given as a value.", "Within 1.5 eV of the Fermi level the density of states, per eV and atom and averaged over about 0.1 eV, is highest (1.27) at −1.40 eV. It stays above half of that from −2.48 to −0.43 eV, which reaches beyond those 1.5 eV. Within 1.5 eV of the Fermi level it is lowest (0.000) at +1.40 eV."]}, "run_times": {"this_property": ["Our DFT code, r²SCAN single point with density of states (8 atoms, 7×7×7 k-mesh, 14×14×14 k-mesh for the density of states): 31 s on 16 vCPUs (AMD EPYC)."]}}